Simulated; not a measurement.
{"series": "added O, on bare Ni(100)", "what_changes": "the coverage", "about": "These values are gathered from the members' own records, and the series may have further members that aren't given here. A pair of members is compared in the methods that have both. The methods disagree on it if two put it in opposite orders, each by more than any stated margin, and it's otherwise too close to tell if one is within that margin. Signs are counted likewise. A percentage is null where the mean size is within the margin. Agreement between methods doesn't show that they're right.", "quantities": [{"quantity": "the mean energy of 1/2 O₂(g) → O(surface), in eV", "methods_and_checks": ["r²SCAN+rVV10, on the lowest structures that a search on learned potentials and DFT's relaxations found. A mean or a change counts from the starting surface. The cell keeps the untreated lattice, so a modified layer can be strained. Energies have no zero-point, thermal or spin–orbit terms, and none is a barrier. Against measurements, r²SCAN+rVV10 overbound atoms on metals by a mean 12% of their bonds (28% for halogens), where RPBE erred by 5%, and its shifts of levels were off by 38%. Both missed our marks."], "members": [{"member": "1.0 per nm², or 1/16 for each (1×1) cell of the unreconstructed face", "note": "The added atoms lie on the surface, and break none of its back bonds. Its own record lists a doubt.", "r²SCAN+rVV10": -3.07, "RPBE": -2.31, "rev-vdW-DF2": -2.79}, {"member": "4.2 per nm², or 1/4 for each (1×1) cell of the unreconstructed face", "note": "The added atoms lie on the surface, and break none of its back bonds. Its own record lists a doubt.", "r²SCAN+rVV10": -3.07, "RPBE": -2.31, "rev-vdW-DF2": -2.79}, {"member": "8.3 per nm², or 1/2 for each (1×1) cell of the unreconstructed face", "note": "The added atoms lie on the surface, and break none of its back bonds. Its own record lists a doubt.", "r²SCAN+rVV10": -2.68, "RPBE": -1.92, "rev-vdW-DF2": -2.41}, {"member": "12.5 per nm², or 3/4 for each (1×1) cell of the unreconstructed face", "note": "Back bonds broken in the cell: 32. Added atoms that lie beneath a neighbour: 0. Atoms other than H, N, O, S and halogens that lie over 1.2 Å from the starting places that they best match: 12 Ni (up to 1.6 Å). With so many moved, another matching of the atoms could give far fewer broken and new bonds. New bonds among the surface's own atoms: 16 Ni–Ni. Its own record lists a doubt.", "r²SCAN+rVV10": -2.29, "RPBE": -1.48, "rev-vdW-DF2": -2.01}, {"member": "16.7 per nm², or 1 for each (1×1) cell of the unreconstructed face", "note": "Back bonds broken in the cell: 43. Added atoms that lie beneath a neighbour: 7. Atoms other than H, N, O, S and halogens that lie over 1.2 Å from the starting places that they best match: 7 Ni (up to 2.2 Å; 4 lifted by over 1.5 Å, and at most 2.1). New bonds among the surface's own atoms: 1 Ni–Ni. Its own record lists a doubt.", "r²SCAN+rVV10": -2.21, "RPBE": -1.3, "rev-vdW-DF2": -1.8}, {"member": "25.0 per nm², or 3/2 for each (1×1) cell of the unreconstructed face", "note": "Back bonds broken in the cell: 72. Added atoms that lie beneath a neighbour: 14. Atoms other than H, N, O, S and halogens that lie over 1.2 Å from the starting places that they best match: 16 Ni (up to 3.5 Å; 10 lifted by over 1.5 Å, and at most 3.5). With so many moved, another matching of the atoms could give far fewer broken and new bonds. The added atoms have parted a group of 16 of its own atoms from the rest, so which atom came from where is unsure. Its own record lists a doubt.", "r²SCAN+rVV10": -2.08, "RPBE": -1.31, "rev-vdW-DF2": -1.7}], "agreement": {"margin": 0.03, "all methods": {"on_each_member's_sign": {"agree": 6, "disagree": 0}, "on_each_pair's_order": {"agree": 13, "disagree": 0, "too_close_to_tell": 2}}, "RPBE against r²SCAN+rVV10": {"on_each_member's_sign": {"agree": 6, "disagree": 0}, "on_each_pair's_order": {"agree": 13, "disagree": 0, "too_close_to_tell": 2}, "mean_difference": 0.795, "mean_absolute_difference_as_percent_of_the_mean_size": 31.0, "mean_absolute_difference_in_changes_between_members_as_percent_of_their_mean_size": 11.5}, "rev-vdW-DF2 against r²SCAN+rVV10": {"on_each_member's_sign": {"agree": 6, "disagree": 0}, "on_each_pair's_order": {"agree": 14, "disagree": 0, "too_close_to_tell": 1}, "mean_difference": 0.317, "mean_absolute_difference_as_percent_of_the_mean_size": 12.3, "mean_absolute_difference_in_changes_between_members_as_percent_of_their_mean_size": 12.6}}}, {"quantity": "the change of the work function, in eV", "methods_and_checks": [{"for": ["1.0 per nm², or 1/16 for each (1×1) cell of the unreconstructed face", "4.2 per nm², or 1/4 for each (1×1) cell of the unreconstructed face", "8.3 per nm², or 1/2 for each (1×1) cell of the unreconstructed face"], "about": "r²SCAN+rVV10, on the lowest structures that a search on learned potentials and DFT's relaxations found. A mean or a change counts from the starting surface. The cell keeps the untreated lattice, so a modified layer can be strained. Energies have no zero-point, thermal or spin–orbit terms, and none is a barrier. Against measurements, r²SCAN+rVV10 overbound atoms on metals by a mean 12% of their bonds (28% for halogens), where RPBE erred by 5%, and its shifts of levels were off by 38%. Both missed our marks."}, {"for": ["12.5 per nm², or 3/4 for each (1×1) cell of the unreconstructed face", "16.7 per nm², or 1 for each (1×1) cell of the unreconstructed face", "25.0 per nm², or 3/2 for each (1×1) cell of the unreconstructed face"], "about": "r²SCAN+rVV10, on the lowest structures that a search on learned potentials and DFT's relaxations found. A mean or a change counts from the starting surface. The cell keeps the untreated lattice, so a modified layer can be strained. Energies have no zero-point, thermal or spin–orbit terms, and none is a barrier. Against measurements, r²SCAN+rVV10 overbound atoms on metals by a mean 12% of their bonds (28% for halogens), where RPBE erred by 5%, and its shifts of levels were off by 38%. Both missed our marks. A rebuilt layer's shift of levels depends on the structure that its search ended in, which all the methods share. In 76 such layers a second search moved it by a mean 22% (0.24 eV) in r²SCAN+rVV10, and by up to 2 eV, with a change of sign. It moved 78 plain overlayers' shifts by a mean 4%, and seven of those by 0.05 to 0.5 eV."}], "members": [{"member": "1.0 per nm², or 1/16 for each (1×1) cell of the unreconstructed face", "note": "Its own record lists a doubt.", "r²SCAN+rVV10": 0.07, "RPBE": 0.07, "rev-vdW-DF2": 0.08}, {"member": "4.2 per nm², or 1/4 for each (1×1) cell of the unreconstructed face", "note": "Its own record lists a doubt.", "r²SCAN+rVV10": 0.26, "RPBE": 0.27, "rev-vdW-DF2": 0.31}, {"member": "8.3 per nm², or 1/2 for each (1×1) cell of the unreconstructed face", "note": "Its own record lists a doubt.", "r²SCAN+rVV10": 0.72, "RPBE": 0.63, "rev-vdW-DF2": 0.65}, {"member": "12.5 per nm², or 3/4 for each (1×1) cell of the unreconstructed face", "note": "Its own record lists a doubt.", "r²SCAN+rVV10": 0.8, "RPBE": 0.61, "rev-vdW-DF2": 0.66}, {"member": "16.7 per nm², or 1 for each (1×1) cell of the unreconstructed face", "note": "Its own record lists a doubt.", "r²SCAN+rVV10": -0.12, "RPBE": 0.01, "rev-vdW-DF2": 0.11}, {"member": "25.0 per nm², or 3/2 for each (1×1) cell of the unreconstructed face", "note": "Its own record lists a doubt.", "r²SCAN+rVV10": 0.66, "RPBE": 0.58, "rev-vdW-DF2": 0.64}], "agreement": {"margin": 0.03, "RPBE against r²SCAN+rVV10": {"on_each_member's_sign": {"agree": 5, "disagree": 0, "too_close_to_tell": 1}, "on_each_pair's_order": {"agree": 13, "disagree": 0, "too_close_to_tell": 2}, "mean_difference": -0.0367, "mean_absolute_difference_as_percent_of_the_mean_size": 19.0, "mean_absolute_difference_in_changes_between_members_as_percent_of_their_mean_size": 28.5}, "rev-vdW-DF2 against r²SCAN+rVV10": {"on_each_member's_sign": {"agree": 5, "disagree": 1}, "on_each_pair's_order": {"agree": 11, "disagree": 0, "too_close_to_tell": 4}, "mean_difference": 0.01, "mean_absolute_difference_as_percent_of_the_mean_size": 19.8, "mean_absolute_difference_in_changes_between_members_as_percent_of_their_mean_size": 32.2}}}, {"quantity": "the energy to take off Ni(g), in eV", "methods_and_checks": ["r²SCAN+rVV10. Each value is one local removal from the lowest structure that a search found, with ligands from within 5 Å. What stays behind was only relaxed, so a value is an upper bound, and can jump by several eV between members with the atom that was within reach and how well its hole heals. All the methods share those structures, so their agreement doesn't make such a jump a trend in etching. None has been checked against a measurement. The cell keeps the untreated lattice, so a modified layer can be strained. Energies have no zero-point, thermal or spin–orbit terms, and none is a barrier."], "members": [{"member": "1.0 per nm², or 1/16 for each (1×1) cell of the unreconstructed face", "note": "Bonds cut: 8 Ni–Ni and 1 Ni–O. Its own record lists a doubt.", "r²SCAN+rVV10": 5.37, "RPBE": 4.47, "rev-vdW-DF2": 5.4}, {"member": "4.2 per nm², or 1/4 for each (1×1) cell of the unreconstructed face", "note": "Bonds cut: 8 Ni–Ni and 1 Ni–O. Its own record lists a doubt.", "r²SCAN+rVV10": 5.42, "RPBE": 4.5, "rev-vdW-DF2": 5.43}, {"member": "8.3 per nm², or 1/2 for each (1×1) cell of the unreconstructed face", "note": "Bonds cut: 8 Ni–Ni and 2 Ni–O. Its own record lists a doubt.", "r²SCAN+rVV10": 5.03, "RPBE": 4.24, "rev-vdW-DF2": 4.89}, {"member": "12.5 per nm², or 3/4 for each (1×1) cell of the unreconstructed face", "note": "Bonds cut: 9 Ni–Ni and 1 Ni–O. Its own record lists a doubt.", "r²SCAN+rVV10": 5.7, "RPBE": 4.97, "rev-vdW-DF2": 5.86}, {"member": "16.7 per nm², or 1 for each (1×1) cell of the unreconstructed face", "note": "Bonds cut: 3 Ni–Ni and 4 Ni–O. Its own record lists a doubt.", "r²SCAN+rVV10": 4.99, "RPBE": 3.56, "rev-vdW-DF2": 4.38}, {"member": "25.0 per nm², or 3/2 for each (1×1) cell of the unreconstructed face", "note": "Bonds cut: 3 Ni–Ni and 4 Ni–O. Its own record lists a doubt.", "r²SCAN+rVV10": 5.56, "RPBE": 4.06, "rev-vdW-DF2": 4.71}], "agreement": {"margin": 0.03, "all methods": {"on_each_member's_sign": {"agree": 6, "disagree": 0}, "on_each_pair's_order": {"agree": 11, "disagree": 3, "too_close_to_tell": 1}}, "RPBE against r²SCAN+rVV10": {"on_each_member's_sign": {"agree": 6, "disagree": 0}, "on_each_pair's_order": {"agree": 11, "disagree": 3, "too_close_to_tell": 1}, "mean_difference": -1.05, "mean_absolute_difference_as_percent_of_the_mean_size": 19.6, "mean_absolute_difference_in_changes_between_members_as_percent_of_their_mean_size": 111.6}, "rev-vdW-DF2 against r²SCAN+rVV10": {"on_each_member's_sign": {"agree": 6, "disagree": 0}, "on_each_pair's_order": {"agree": 11, "disagree": 3, "too_close_to_tell": 1}, "mean_difference": -0.233, "mean_absolute_difference_as_percent_of_the_mean_size": 5.6, "mean_absolute_difference_in_changes_between_members_as_percent_of_their_mean_size": 137.2}}}, {"quantity": "the energy to take off NiO(g), in eV", "methods_and_checks": ["r²SCAN+rVV10. Each value is one local removal from the lowest structure that a search found, with ligands from within 5 Å. What stays behind was only relaxed, so a value is an upper bound, and can jump by several eV between members with the atom that was within reach and how well its hole heals. All the methods share those structures, so their agreement doesn't make such a jump a trend in etching. None has been checked against a measurement. The cell keeps the untreated lattice, so a modified layer can be strained. Energies have no zero-point, thermal or spin–orbit terms, and none is a barrier."], "members": [{"member": "1.0 per nm², or 1/16 for each (1×1) cell of the unreconstructed face", "note": "Bonds cut: 8 Ni–Ni and 4 Ni–O. It had none of its 1 ligand, and took 1 from other atoms. Its own record lists a doubt.", "r²SCAN+rVV10": 6.89, "RPBE": 5.13, "rev-vdW-DF2": 6.3}, {"member": "4.2 per nm², or 1/4 for each (1×1) cell of the unreconstructed face", "note": "Bonds cut: 8 Ni–Ni and 3 Ni–O. It had 1 of its 1 ligand already. Its own record lists a doubt.", "r²SCAN+rVV10": 6.9, "RPBE": 5.26, "rev-vdW-DF2": 6.38}, {"member": "8.3 per nm², or 1/2 for each (1×1) cell of the unreconstructed face", "note": "Bonds cut: 4 Ni–O and 8 Ni–Ni. It had 1 of its 1 ligand already. Its own record lists a doubt.", "r²SCAN+rVV10": 6.0, "RPBE": 4.33, "rev-vdW-DF2": 5.4}, {"member": "12.5 per nm², or 3/4 for each (1×1) cell of the unreconstructed face", "note": "Bonds cut: 5 Ni–O and 5 Ni–Ni. It had 1 of its 1 ligand already. Its own record lists a doubt.", "r²SCAN+rVV10": 5.48, "RPBE": 3.27, "rev-vdW-DF2": 4.73}, {"member": "16.7 per nm², or 1 for each (1×1) cell of the unreconstructed face", "note": "Bonds cut: 3 Ni–Ni and 6 Ni–O. It had 1 of its 1 ligand already. Its own record lists a doubt.", "r²SCAN+rVV10": 5.82, "RPBE": 3.18, "rev-vdW-DF2": 4.51}, {"member": "25.0 per nm², or 3/2 for each (1×1) cell of the unreconstructed face", "note": "Bonds cut: 3 Ni–Ni and 5 Ni–O. It had 1 of its 1 ligand already. Its own record lists a doubt.", "r²SCAN+rVV10": 6.51, "RPBE": 4.37, "rev-vdW-DF2": 5.61}], "agreement": {"margin": 0.03, "all methods": {"on_each_member's_sign": {"agree": 6, "disagree": 0}, "on_each_pair's_order": {"agree": 13, "disagree": 1, "too_close_to_tell": 1}}, "RPBE against r²SCAN+rVV10": {"on_each_member's_sign": {"agree": 6, "disagree": 0}, "on_each_pair's_order": {"agree": 13, "disagree": 1, "too_close_to_tell": 1}, "mean_difference": -2.01, "mean_absolute_difference_as_percent_of_the_mean_size": 32.1, "mean_absolute_difference_in_changes_between_members_as_percent_of_their_mean_size": 64.7}, "rev-vdW-DF2 against r²SCAN+rVV10": {"on_each_member's_sign": {"agree": 6, "disagree": 0}, "on_each_pair's_order": {"agree": 13, "disagree": 1, "too_close_to_tell": 1}, "mean_difference": -0.778, "mean_absolute_difference_as_percent_of_the_mean_size": 12.4, "mean_absolute_difference_in_changes_between_members_as_percent_of_their_mean_size": 46.5}}}]}